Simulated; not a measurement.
{"formula": "Sr2CuS3", "space_group": "Immm", "property": "Bader charges", "method": {"name": "r²SCAN, with Bader's analysis of the density", "program": "our DFT code", "known_error": "In our tests on over 100 crystals, our DFT code's and VASP's mean charges of an element differed by 0.01 e in the median, and by about 0.3 e at most, in perchlorates, where our DFT code's match a calculation with all the electrons."}, "notes": ["Sites are numbered by element in the order of the structure's list, and are given only where an element's atoms differ by 0.05 e or more.", "A Bader charge is not an oxidation state: in a salt it's usually smaller, and in an alloy it also counts how the atoms share the space.", "Our own script averages the atoms' charges, and gives any maximum of the density on a bond between two like atoms of a non-metal or metalloid to those atoms.", "Electrons between the atoms, as in an electride, count as an atom's unless the density has a maximum there."], "structure": {"cell": {"a": 4.067, "b": 4.665, "c": 14.943}, "sites": [["Sr", "4i", 0, 0, 0.354], ["Cu", "2a", 0, 0, 0], ["S", "2d", 0.5, 0, 0.5], ["S", "4i", 0, 0, 0.154]], "relaxed_in": "r²SCAN", "starting_structure": "a calculated one from the Open Quantum Materials Database"}, "values": {"mean_charges_e": {"Sr": 1.54, "Cu": 0.6, "S": -1.22}, "charges_of_unlike_sites_e": {"S1": -1.12, "S2": -1.28}, "mean_basin_volumes_Å3": {"Sr": 18.7, "Cu": 15.5, "S": 29.6}}, "ground_state": {"method": "r²SCAN", "program": "our DFT code", "energy_above_hull_meV_per_atom": 83, "magnetic_order": "none"}, "run_times": {"this_property": ["Our DFT code, r²SCAN single point with Bader charges (6 atoms, 720 k-points): 12 s on 4 vCPUs (AMD EPYC)."]}}